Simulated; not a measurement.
{"formula": "Li8TaNb7O24", "space_group": "R3", "property": "point defect", "of": {"defect": "Mn on Li's site", "site": ["Li", "3a", 0, 0, 0.4978]}, "method": {"name": "DD-RSH-CAM supercell at one k-point, with the atoms relaxed from where r²SCAN left them after a search in PBEsol, and corrected for its size, with r²SCAN's changes of energy in a larger supercell of 160 atoms", "program": "VASP 6.6.1, with our DFT code for the band gap and the permittivities, and pydefect 0.10.1 for the correction", "known_error": "Only four levels of V to Ni in semiconductors were checked, which were 0.5 eV from measured ones on average and up to 1.2; those tests had no larger supercell and no relaxation in the hybrid."}, "notes": ["But for a few atoms, the crystal's cell is nearly 4 copies of a smaller one. The smaller cell's bands and phonon branches are folded into this one's zone, so a gap may be direct, or a state or mode lie at Γ, only by that folding.", "Only the nearest neighbours are listed, so longer bonds may be left out. An element's sites are numbered in the order in which the structure lists them.", "The remaining notes are on the crystal's structure and ground state.", "In a wide-gap oxide of Ti, V, Nb, Ta, Mo or W, the gap in r²SCAN is typically 0 to 15% below the measured edge of absorption, by our tests."], "caution": "Some of these results are doubtful; see the notes after them.", "values": {"host_band_gap_eV": 6.21, "stable_charges": null, "transition_levels": [{"charges": "+5/+3", "above_valence_band_eV": null, "below_conduction_band_eV": null}, {"charges": "+3/+2", "above_valence_band_eV": null, "below_conduction_band_eV": null}, {"charges": "+2/+1", "above_valence_band_eV": null, "below_conduction_band_eV": null}, {"charges": "+1/0", "above_valence_band_eV": null, "below_conduction_band_eV": null}]}, "structure": {"cell": {"a": 10.274, "c": 13.874}, "sites": [["Li", "3a", 0, 0, 0], ["Li", "3a", 0, 0, 0.4978], ["Li", "9b", 0.0001, 0.4999, 0.4984], ["Li", "9b", 0.1666, 0.8326, 0.3323], ["Ta", "3a", 0, 0, 0.7836], ["Nb", "3a", 0, 0, 0.2802], ["Nb", "9b", 0.0021, 0.5017, 0.281], ["Nb", "9b", 0.1666, 0.8334, 0.1135], ["O", "9b", 0.0222, 0.1717, 0.2171], ["O", "9b", 0.022, 0.3508, 0.7168], ["O", "9b", 0.0225, 0.6721, 0.2174], ["O", "9b", 0.0237, 0.8515, 0.7173], ["O", "9b", 0.1494, 0.4777, 0.217], ["O", "9b", 0.1497, 0.6719, 0.7173], ["O", "9b", 0.1616, 0.0185, 0.8834], ["O", "9b", 0.1615, 0.1445, 0.3839]], "relaxed_in": "r²SCAN", "starting_structure": "an ordered model of a disordered alloy, made by putting other elements into a structure from the Materials Project or the Crystallography Open Database and relaxing it with the learned potential PET-OMat"}, "ground_state": {"method": "r²SCAN", "program": "our DFT code", "energy_above_hull_meV_per_atom": 0, "magnetic_order": "none"}, "notes_on_the_results": {"notes": ["Charges from +6 to 0 were calculated, in a supercell of 80 atoms whose images lie 10.3 Å apart. There, at one mean-value k-point, away from Γ, VASP relaxed 187 defect structures with PBEsol, and then, with r²SCAN, the best at each charge that the defect held. A relaxation stops, often at its first step in the second functional, once it is predicted to gain under 4 meV more in the first or 8 meV in the second, and that gain is counted. One that runs out of steps may have up to 50 meV left. The size correction (after Kumagai and Oba) uses a static permittivity of 25 to 40 by axis. Each of three sites of Li had its own search through the charges. The numbers here are for the site Li2, on which the defect costs least in r²SCAN, to within 0.05 eV, at a charge of 0. Of the four sites that Li has, only three were calculated.", "VASP then relaxed the perfect cell and seven of the defect's structures in DD-RSH-CAM, on the same lattice. The perfect cell's atoms moved by up to 0.04 Å, which gained 0.43 eV, and the defect's structures were given the same moves beforehand. The valence-band top is the perfect cell's highest level, moved by r²SCAN's step from its k-point to the true top. The gap of 6.21 eV is DD-RSH-CAM's by our DFT code on r²SCAN's structure, plus the 0.12 eV by which relaxing widened it at the cell's k-point. These values leave out spin–orbit coupling, which narrows the ground state's gap by 0.05 eV. DD-RSH-CAM's share of exact exchange falls from 100% at short range to 20% at long range, which is the inverse of the crystal's electronic permittivity, and is half way between at 0.3 Å. Where a band edge is made of d levels whose shell isn't full, DD-RSH-CAM's gap can be far too wide: by 1 to 3 eV in the monoxides from MnO to NiO (Liu et al., 2020, J. Phys.: Condens. Matter 32, 015502). In our tests it is 0.7 eV too wide in TiO₂, whose shell is empty, and in LiCoO₂, whose cobalt has no moment, it is 6.5 eV where HSE06 gives 4.2.", "With r²SCAN, VASP also relaxed the states that are stable or nearly so in a larger supercell, of 160 atoms whose images lie 12.7 Å apart, and corrected them likewise. That changed their energies by +0.53 eV at +6, +0.07 eV at +5, +0.03 eV at +4, −0.06 eV at +3, +0.01 eV at +2, +0.01 eV at +1 and +0.10 eV at 0. DD-RSH-CAM wasn't run in that cell, and its energies at those charges are given the same changes. A still larger cell might move a level by up to as much again, either way.", "As the Fermi level rises through the gap, the defect's charge seems to go from +5 to +3, then +2, then +1, then 0. (+5/+3) isn't settled, and came out 1.33 eV above the valence-band top and 4.88 eV below the conduction-band bottom. It takes more than one electron at once, but there the charge +4 lies 0.01 eV higher, so near that a negative U isn't shown. (+3/+2) isn't settled, and came out 2.14 eV above the valence-band top and 4.07 eV below the conduction-band bottom. (+2/+1) isn't settled, and came out 2.79 eV above the valence-band top and 3.42 eV below the conduction-band bottom. (+1/0) isn't settled, and came out 5.28 eV above the valence-band top and 0.93 eV below the conduction-band bottom. No negative state was found to be stable in the gap.", "Counting from the valence-band top, the study from r²SCAN's energies, in HSE06's gap of 5.0 eV, has (+6/+5) at 0.05 eV; (+5/+3) at 0.56 eV; (+3/+2) at 2.80 eV; (+2/+1) at 2.97 eV; (+1/0) at 4.77 eV. That puts (+6/+5) 4.99 eV, (+5/+3) 4.48 eV, (+3/+2) 2.24 eV, (+2/+1) 2.07 eV and (+1/0) 0.27 eV below HSE06's conduction-band bottom.", "At a charge of +3, with three unpaired electrons and 88% of the atoms' spin on one Mn, it has 6 O at 1.89 to 1.92 Å, where Li had 6 O at 2.07 to 2.25 Å, and lies 0.3 Å off the site. At a charge of +5, with one unpaired electron and 59% of the atoms' spin on one Mn, it has 6 O at 1.84 to 1.96 Å, where Li had 6 O at 2.07 to 2.25 Å, and lies 0.3 Å off the site. At a charge of +2, with four unpaired electrons and 94% of the atoms' spin on one Mn, it has 6 O at 1.94 to 2.19 Å, where Li had 6 O at 2.07 to 2.25 Å. At a charge of +1, with five unpaired electrons and 96% of the atoms' spin on one Mn, it has 6 O at 2.09 to 2.26 Å, where Li had 6 O at 2.07 to 2.25 Å. At a charge of 0, with four unpaired electrons and 76% of the atoms' spin on one Mn, it has 6 O at 2.08 to 2.26 Å, where Li had 6 O at 2.07 to 2.25 Å.", "The defect's own relaxation in DD-RSH-CAM gained 3.13 eV at +6, 1.22 eV at +5, 0.79 eV at +4, 0.07 eV at +3, 0.04 eV at +2, 0.03 eV at +1 and 0.04 eV at 0.", "The following capture's numbers are only for information, and aren't settled, since its level isn't. At a charge of +2 the defect can capture an electron from the conduction-band bottom, which frees 3.42 eV. The atoms then move, by 2.7 amu^½ Å in mass-weighted distance, and give 1.74 eV to phonons, so the emission peaks at 1.68 eV. Of that relaxation, 0.36 eV is the correction for the cell's size, mostly for the ions' polarisation beyond it. The motion and its forces are only those within the cell. By the forces that set off that motion, the phonons' mean energy is 70 meV, and so the Huang–Rhys factor is 25. That makes the band 0.82 eV wide at half its height in the cold, and 0.88 eV at 300 K. The two states' parabolas cross 0.41 eV up, which is the classical barrier to capture without light. Any error in DD-RSH-CAM's gap passes into these energies.", "Where Mn has a partly filled d or f shell, its levels are less sure, since its starting structures and spins are r²SCAN's, and a hybrid too can misplace such a shell. At a charge of +5 the host's own atoms have taken moments in the hybrid, which the runs without spin lack. That can make it far too stable, so these levels and energies can't be trusted. No run was made at a negative charge, since the search stops where PBEsol shows no level of the defect's own for more electrons, so such a state isn't ruled out. At a charge of +5 the correction for the cell's size is 1.7 eV. It takes the charge as a point, and hasn't been tested here at so high a charge, so what rests on that state is less sure than usual.", "The levels on the other sites are only for information, and are from r²SCAN's energies in the first supercell, counted from HSE06's valence-band top. On Li4 it costs as much in mid-gap, and has (+6/+5) at 0.47 eV; (+5/+4) at 0.56 eV; (+4/+3) at 0.63 eV; (+3/+2) at 2.73 eV; (+2/+1) at 2.96 eV; (+1/0) at 4.76 eV. On Li1 it costs 0.05 eV more in mid-gap, and has (+6/+5) at 0.53 eV; (+5/+4) at 0.57 eV; (+4/+3) at 0.62 eV; (+3/+2) at 2.72 eV; (+2/+1) at 2.93 eV; (+1/−1) unsettled at 4.76 eV. So a lower state on another site may have been missed."]}, "run_times": {"this_property": ["Our DFT code, r²SCAN DFPT permittivity and Born charges with their ground state (40 atoms, 3×3×3 k-mesh, further k-points of its own for the field's response): 30 s on 16 vCPUs (AMD EPYC).", "Our DFT code, RPA@r²SCAN dielectric matrix at one q-point with its ground state (40 atoms, 1 k-point, 1,764 empty bands, 150 eV screening cutoff): 48 s on 16 vCPUs (AMD EPYC).", "Our DFT code, DD-RSH-CAM single point (40 atoms, 3×3×3 k-mesh): 2.4 min on 16 vCPUs (AMD EPYC).", "Our DFT code, DD-RSH-CAM's screened stand-in single point with band energies (40 atoms, 3×3×3 k-mesh, bands at 6 k-points): 6.2 min on 16 vCPUs (AMD EPYC).", "Our DFT code, HSE06 single point with band energies (40 atoms, 3×3×3 k-mesh, bands at 6 k-points): 4.4 min on 16 vCPUs (AMD EPYC).", "Our DFT code, r²SCAN single point with band energies (40 atoms, 54 k-points, bands at 4 k-points): 17 s on 16 vCPUs (AMD EPYC).", "Our DFT code, r²SCAN DFPT Γ-point phonons, permittivity and Born charges with their ground state (40 atoms, 3×3×3 k-mesh, further k-points of its own for the field's response): 2.0 min on 16 vCPUs (AMD EPYC).", "pydefect, finite-size charge corrections, 187 runs: 1 to 4 s each on 4 vCPUs, summing to 7.4 min.", "Its runs, timed or not, include those on the perfect crystal, and the semilocal search for the defect's structures."]}}